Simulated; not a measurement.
{"formula": "Na4(O2)F5", "space_group": "C2/m", "property": "relaxed structure and formation energy", "method": {"name": "r²SCAN", "program": "dft", "known_error": "On oxides and halides in our tests, it missed measured formation enthalpies by 0.07 eV per atom and volumes by 1% on average. Its competing phases and elements may have used any of our builds. Put on one zero, their energies agreed within 0.13 meV per atom in nine of ten, but about one magnetic run in fifty ended in another state."}, "notes": ["A learned potential took the relaxation's first steps, and DFT finished it. No distortion of lower symmetry was looked for, except any that an order of spins or orbitals brings, so the crystal may be unstable against one.", "The hull is built from a list of measured and predicted phases of these elements, in the same method. Most of those were relaxed by a learned potential and then loosely by DFT, which in a few left the potential's cell as it was.", "A label such as Na1 counts that element's sites, in the structure's order.", "The formation energy is relative to bcc Na, O₂ molecules and F₂ molecules.", "Our list of phases has no other structure of this formula, so none was compared.", "r²SCAN can choose the wrong magnetic order, or give one to a crystal that really has none."], "caution": "Some of these results are doubtful; see the notes after them.", "values": {"formation_energy_eV_per_atom": -2.109, "energy_above_hull_meV_per_atom": 53, "cohesive_energy_eV_per_atom": 3.42, "band_gap_eV": 0.73, "gap_is_direct": false, "least_direct_gap_eV": 0.79, "density_g_per_cm3": 2.7, "volume_Å3_per_atom": 12.24, "magnetic_order": "ferromagnetic", "kind_of_order_is_decided_in_this_method": false, "net_moment_μB_per_formula_unit": 1.0, "dimensions_of_bonding": 3, "is_polar": false, "nearest_neighbours_Å": {"O–O": 1.15, "O–F": 2.16, "Na–F": 2.23}, "neighbours": {"Na1": "6 F at 2.23 to 2.38 Å [NaF₆ octahedron, angles 84 to 100°]", "Na2": "6 F at 2.29 to 2.45 Å and 2 O at 2.81 Å", "O": "1 O at 1.15 Å and 2 Na at 2.81 Å", "F1": "6 Na (4 at 2.34 and 2 at 2.38 Å)", "F2": "1 O at 2.16 Å and 5 Na (1 at 2.29, 2 at 2.35 and 2 at 2.45 Å)", "F3": "4 Na (2 at 2.23, 1 at 2.31 and 1 at 2.33 Å)"}, "shortest_distances_of_other_pairs_Å": {"Na–Na": 3.28}, "lowest_mixture_of_other_formulas": [{"formula": "NaF", "space_group": "Fm-3m", "share_of_atoms": 0.727, "formation_energy_eV_per_atom": -2.951, "structure_is_from": "the Materials Project"}, {"formula": "OF", "space_group": "C2", "share_of_atoms": 0.182, "formation_energy_eV_per_atom": -0.075, "structure_is_from": "Alexandria"}, {"formula": "O2", "space_group": "C2/m", "share_of_atoms": 0.091, "formation_energy_eV_per_atom": -0.028, "structure_is_from": "the Materials Project"}], "energy_above_that_mixture_meV_per_atom": 53}, "structure": {"cell": {"a": 11.514, "b": 3.336, "c": 8.167, "beta": 120.82}, "sites": [["Na", "4i", 0.2081, 0, 0.2976], ["Na", "4i", 0.4117, 0, 0.1062], ["O", "4i", 0.0088, 0, 0.5762], ["F", "2a", 0, 0, 0], ["F", "4i", 0.2113, 0, 0.8221], ["F", "4i", 0.377, 0, 0.6152]], "relaxed_in": "r²SCAN", "before_relaxation": {"source": "a calculated one from the Alexandria database", "space_group": "C2/m", "cell": {"a": 11.713, "b": 3.414, "c": 8.417, "beta": 121.39}, "sites": [["Na", "4i", 0.2097, 0, 0.2999], ["Na", "4i", 0.4127, 0, 0.1055], ["O", "4i", 0.0084, 0, 0.5763], ["F", "2a", 0, 0, 0], ["F", "4i", 0.2098, 0, 0.8209], ["F", "4i", 0.3772, 0, 0.6186]]}}, "notes_on_the_results": {"notes": ["Through its 6 F, Na1 shares edges with 9 Na, and corners with 4 Na (Na–F–Na 163 to 180°). Through its 2 O and 6 F, Na2 shares faces with 2 Na, edges with 8 Na, and corners with 5 Na.", "The relaxed crystal is itself among the listed phases, one from Alexandria.", "The magnetic order is undecided, since the lowest states are too close to rank with confidence.", "The gap depends on the order: in r²SCAN and on the same k-points, another state, with opposed spins and no net moment, has a gap that is 0.06 eV wider.", "The band gap is indirect, from a point near k = (0, 0.35, 0.5) to Γ. Both edges of the gap belong to the majority spin. The least direct gap within one spin lies at the zone-boundary point k = (1, 0, −0.5). Here k is in the reciprocal axes of the conventional cell.", "Where a spin is spread over several atoms, as here, the gap in r²SCAN was typically about half of HSE06's in our tests."]}, "run_times": {"relaxation_and_ground_state": ["The learned potential PET-MAD, first guess at the structure, which DFT may not use (11 atoms): 12 s on 4 vCPUs (AMD EPYC).", "r²SCAN single point, 8 runs (11 atoms): from 8 s (108 k-points, light settings) to 15 s (128 k-points, spin-polarised, light settings) on 4 vCPUs (Intel Xeon), summing to 96 s.", "r²SCAN single point, 5 runs (22 atoms, spin-polarised, light settings): from 4 s (60 k-points) to 12 s (64 k-points) on 16 vCPUs, summing to 37 s.", "r²SCAN relaxation, 4 runs (spin-polarised): from 8 s (11 atoms, 144 k-points, 8 steps) to 12 s (22 atoms, 192 k-points, 2 steps) on 16 vCPUs, summing to 41 s.", "r²SCAN single point with band energies, 3 runs (11 atoms, 384 k-points, spin-polarised): from 12 s (bands at 10 k-points) to 19 s (bands at 29 k-points) on 16 vCPUs (Intel Xeon), summing to 49 s.", "Together these used 41 vCPU-minutes."]}}